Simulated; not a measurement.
{"film": "amorphous In–Ga–Zn oxide (In:Ga:Zn = 2:1:1)", "defect": "an added H₂ molecule", "series": "H₂ molecules in amorphous In–Ga–Zn oxide (In:Ga:Zn = 2:1:1), from site to site", "method": "Plane-wave PAW DFT in our DFT code, at the one k-point (¼, ¼, ¼) and at the film's own fixed lattice. r²SCAN found the structures, with the middle of a smooth cutoff at 330 eV in the searches and then at 540 eV. HSE06, DD-PBE0 and HISS are single points at those structures, at 510 eV. DD-PBE0 has 1/ε∞ = 0.267 of exact exchange, by the film's calculated ε∞, and HISS is a double range-separated hybrid. An even number of electrons was relaxed without spin, and then tested for a lower magnetic state in r²SCAN, but in the hybrids only at saddles with a narrow gap. \"HSE06, relaxed\" is no single point, but has each structure converged again in HSE06. At each charge DFT relaxed starting structures about the site, and for a full shell that stayed there a learned potential proposed more. The lowest form at the site was taken, which needn't be the lowest in the cell. Where hops were searched, it then settled, step by step, into any lower minimum that it reaches with its electrons kept, either over less than 0.2 eV or, if that minimum is no hop away, by a way no higher than its lowest hop. Values are for the settled form unless they say otherwise. Only intact H₂ was searched, and a split pair may lie lower. Its turning is treated as a harmonic vibration, which is crude in a wide void. A formation energy has the Fermi level at the conduction edge, counts O from ½O₂ and H from ½H₂ at rest, and has Kumagai and Oba's correction for a charge's images. A level (q/q′) is the Fermi level at which those charges tie. Levels are counted from the same method's conduction edge in the perfect cell, with its atoms at rest, so a negative one is in the gap and a positive one in the band. That edge is at Γ, from a 2×2×2 mesh. Electrons that spread over more than a quarter of the atoms are the band's, and give no value. Atoms' shares and charges, lengths and harmonic wavenumbers are r²SCAN's. A free energy adds the ideal gas and three modes for each atom that comes or goes, and no other change in the film's vibrations or edges. To see whether the glass itself had relaxed, each full shell's form was undone, with any missing O put back in the best of up to 25 holes. A form one hop away wasn't, and may include such a gain. It's the end of one of the lowest few hops, and others may end lower. In, Ga and Zn count as bonded to O within 2.65, 2.35 and 2.5 Å, and to H within 2.45, 2.2 and 2.25. A bond to O is broken or made if it passes that by 0.15 Å on both sides. Coordinates are in Å from the O, the vacant site, the H or the middle of two H.", "film's_making": "The film is modelled by 8 cubic, periodic and stoichiometric cells of 171 atoms, with no surface and no hydrogen of their own. A learned potential cooled each from a melt, at 10 K/ps from 1,900 to 700 K, at no pressure. r²SCAN relaxed the cells to zero pressure, though a cube keeps a shear stress of about 1 GPa, and aged them: it put a vacancy (neutral, and +2) or a proton at each O, or a hydride beside each metal atom, relaxed, undid that and relaxed again, and kept any form that was over 0.04 eV lower with no O–O or metal–metal bond. A wider search can still find lower ones. A sputtered or ALD film isn't made so, and its structure may differ.", "known_errors": "At 34 sites r²SCAN's search was repeated with twice the effort and another seed. Of their 60 forms, 49 kept their energy within 0.05 eV. Seven came out lower, by up to 0.4 eV (about 30% of r²SCAN's gap), and four higher, by up to 0.75. Forms in five compositions were relaxed again in cells eight times as large, in r²SCAN at the lower cutoff and with no new search. Some bare vacancies then gave their electrons to the band, and fell by 0.4 to 1.5 eV (30% of r²SCAN's gap or more), so the small cell can hold forms that a film wouldn't. They were all three neutral ones whose filled level lay within 0.3 eV of the conduction edge, three of 13 from there to 0.7, and seven of nine at +1 within 0.6, but none of 13 deeper forms. With electrons kept at the defect, 39 levels moved by 0.05 eV (root mean square; 4% of that gap), and 81 formation energies by 0.06, but 20 others, in which more than five atoms move over 0.5 Å, by 0.18 (15%). At the same structures, 16 r²SCAN levels differed in VASP by 0.04 eV, and 40 formation energies by 0.07 (root mean squares; 3 and 5% of the gap). From each method's conduction edge, 29 levels lay on average 0.57 eV higher in r²SCAN than in the RPA with G₀W₀'s edge, and 0.40 higher in HSE06 (19 and 14% of G₀W₀'s gap). DD-PBE0's and HISS's differed from the RPA's by 2 and 5% of it (root mean squares), though their gaps are 17% wider.", "lab_check": "We found no measured energy of H₂ in such a film, so that is unchecked. In crystalline ZnO, r²SCAN's harmonic H–H stretch was 1.4% under the one that measured lines imply.", "cell": {"atoms": "In36 Ga18 Zn18 O99", "side_Å": 13.0, "film's_density_g/cm³": 6.1}, "site": "cell 6, site 132, an O that was chosen beside its cell's widest void", "cell's_gap_eV": {"r²SCAN": 1.04, "HSE06": 2.12, "DD-PBE0": 2.97, "HISS": 3.05, "HSE06, relaxed": 2.19}, "charges": [{"charge": "0", "starting_structures": "33, of which 2 went to another place or bonding", "hydrogen_is": "H₂", "hydrogen": [{"nearest_O_Å": 2.276, "other_H_Å": 0.752, "Bader_charge_e": 0.0}, {"nearest_O_Å": 2.073, "other_H_Å": 0.752, "Bader_charge_e": -0.02}], "from_the_chosen_site_Å": 2.21, "film's_change": {"furthest_move": "O by 0.20 Å"}, "atoms_within_3.5_Å_xyz": "H -0.09 0.35 0.11; H 0.09 -0.35 -0.11; O 1.42 -1.94 -0.08; O -1.13 0.74 2.11; O 0.19 2.31 -1.00; In -0.81 0.89 -2.27; In -1.59 -1.21 1.75; O -2.28 -0.50 -1.45; O 1.06 -0.24 -2.67; Ga 2.39 -0.96 -1.35; O 2.10 0.89 1.95; O 0.43 -1.46 2.66; Ga 0.54 1.09 2.90; In 2.38 -1.27 1.75; O -1.67 -2.78 0.47; O 3.17 0.71 -1.28", "H's_wavenumbers_cm⁻¹": [4206, 758, 640, 530, 475, 338], "formation_energy_eV": {"r²SCAN": 0.35, "HSE06": 0.42, "DD-PBE0": 0.4, "HISS": 0.29, "HSE06, relaxed": 0.43}, "to_add_for_a_free_energy_eV": {"for its H, against 0.05 bar of H₂": {"100 °C": 0.64, "250 °C": 0.87, "400 °C": 1.08}}}], "note_on_the_runs": "A run of rough relaxations has up to four, with the time of all and the steps of the longest.", "run_times": ["rough r²SCAN relaxations of a search, in our DFT code, 11 runs (171 to 173 atoms): 40 to 652 s each on 8 vCPUs (AMD EPYC).", "relaxations with a learned potential, and not DFT (173 atoms): 8 s on one shared H100.", "r²SCAN relaxation and single point, in our DFT code, 2 runs (171 to 173 atoms): 276 to 341 s each on 8 vCPUs (AMD EPYC).", "single points in HSE06, DD-PBE0, HISS, with the search for lower states, in our DFT code, 2 runs (171 to 173 atoms): 41 s each on one H200.", "HSE06 relaxation and single point, in our DFT code, 2 runs (171 to 173 atoms): 22 to 24 s each on one H200.", "r²SCAN force constants by finite differences, in our DFT code (173 atoms): 505 s on 8 vCPUs (Intel Xeon).", "the molecule H₂ in each method, in our DFT code (2 atoms): 179 s on 8 vCPUs (AMD EPYC).", "single points in r²SCAN, HSE06, DD-PBE0, HISS, with the search for lower states, in our DFT code (171 atoms): 135 s on one H200.", "single points in HSE06, with the search for lower states, in our DFT code (171 atoms): 36 s on one H200."]}